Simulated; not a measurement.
{"formula": "Ce2SbON", "space_group": "I-4m2", "property": "refractive index and optical absorption", "method": {"name": "r²SCAN by independent particles, moved to HSE06's gap, without excitons, local fields, phonons or spin–orbit coupling", "program": "dft", "known_error": "In our test on PbTe, whose gap spin–orbit coupling nearly closes, this method falsely made it a solar cell of 28% efficiency."}, "notes": ["If p, d or f levels of Sb form a band edge, spin–orbit coupling mixes them, which can brighten a weak or forbidden transition, though not one that parity forbids, and can shrink the spread between polarisations. r²SCAN misplaces the f levels of Ce, so the transitions from or to them are unreliable.", "The onsets share the error of HSE06's gap. In our three tests on gaps that end in an empty f level, HSE06 without spin–orbit coupling lay 0 to 1.1 eV above the measured optical gap.", "The remaining notes are on the crystal's structure and ground state.", "The ground state's two gaps alone don't show whether spin–orbit coupling has inverted the bands.", "With spin–orbit coupling a gap in r²SCAN is usually too narrow, unless the bands are inverted, so it needn't be nearer the real one than the gap without."], "caution": "Some of these results are doubtful; see the notes after them.", "structure": {"cell": {"a": 3.972, "c": 12.738}, "sites": [["Ce", "4e", 0, 0, 0.3406], ["Sb", "2a", 0, 0, 0], ["O", "2c", 0, 0.5, 0.25], ["N", "2d", 0, 0.5, 0.75]], "relaxed_in": "r²SCAN", "starting_structure": "a guess, made by putting other elements into another crystal's structure, and relaxing or resizing it with learned potentials"}, "values": {"refractive_index_at_long_wavelengths": 5.74, "electronic_permittivity": 33.0, "refractive_index_at_589_nm": 2.21, "refractive_index_at_589_nm_by_polarisation": {"across c": 2.07, "along c": 2.54}, "birefringence_at_long_wavelengths": 1.086, "birefringence_at_589_nm": 0.47, "abbe_number": null, "onset_of_direct_absorption_at_1_per_μm_eV": 0.34, "onset_above_band_gap_eV": 0.04, "onset_of_direct_absorption_at_10_per_μm_eV": 0.5, "direct_absorption_at_589_nm_per_μm": 61, "efficiency_of_an_ideal_solar_cell_0.5_μm_thick_by_direct_absorption_percent": 4.9}, "ground_state": {"method": "r²SCAN", "program": "dft", "energy_above_hull_meV_per_atom": 6, "magnetic_order": "none"}, "notes_on_the_results": {"notes": ["Spin–orbit coupling takes much of HSE06's gap, so this spectrum, which lacks it, may be far from the real one.", "Every transition is moved up by 0.11 eV, which makes the least direct gap 0.30 eV, as in HSE06. That is also its band gap.", "The transition across r²SCAN's least direct gap, at Γ, is weak: its Kane energy 2|p|²/m is 0.05 eV, as a mean over polarisations (0.08 across c and 0.00 along c). Several states lie at each end, and the Kane energy is summed over those at one end. No transition at that point up to 3.0 eV higher has a mean Kane energy of 1 eV.", "Some polarisation reaches 1 per μm at 0.33 eV, and at 0.45 eV all of them do, a spread of 0.12 eV. By axis, it is first reached at 0.33 eV across c and 0.45 eV along c.", "Up to 7 eV, the mean ε₂, smoothed by 0.1 eV, has peaks of 32 at 0.6 eV, 28 at 1.6 eV, 7.6 at 4.6 eV and 8.2 at 5.6 eV.", "Light of 589 nm lies above the direct gap, so the index there is the real part of a complex one, which we haven't tested and which can change fast with the wavelength. The mean index doesn't rise from 656 nm to 486, where it is 2.61 and 1.87, so it has no Abbe number.", "Sunlight (AM1.5G) offers 69.0 mA/cm² above the band gap of 0.30 eV, of which a film 500 nm thick on a mirror, with no reflection at its front, absorbs 68.2. With only the radiative loss of a perfect absorber with that gap, a film's efficiency would be 4.9%.", "Spin–orbit coupling, which is left out, narrows the least direct gap by 0.23 eV, and may move the onsets by as much. A solar cell's efficiency could be far from this one.", "Spin–orbit coupling may invert these bands, which would make this spectrum's edge false.", "The remaining notes are on the crystal's structure and ground state.", "The crystal lies 6 meV per atom above another structure of this formula, one from our own calculations in space group Cmme.", "In r²SCAN, a gap as narrow as this crystal's is often half the real one, or less."]}, "run_times": {"this_property": ["HSE06 single point with band energies, 3 runs (5 atoms, 147 k-points): from 47 s (bands at 3 k-points) to 53 s (bands at 4 k-points) on 16 vCPUs (AMD EPYC), summing to 2.5 min.", "HSE06 single point (5 atoms, 147 k-points): 37 s on 16 vCPUs (AMD EPYC).", "r²SCAN single point with independent-particle optics (5 atoms, 400 k-points, 200-point k-mesh for the optics, 70 bands, k·p interpolation between the k-points): 33 s on 4 vCPUs (AMD EPYC).", "r²SCAN single point with independent-particle optics (5 atoms, 400 k-points, 1 k-point for the optics, 31 empty bands): 18 s on 4 vCPUs (AMD EPYC).", "Together these used 53 vCPU-minutes."]}}